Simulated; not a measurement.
{"formula": "Gd2H2IBr3", "space_group": "P3m1", "property": "magnetic ground state among collinear orders", "method": {"name": "r²SCAN+rVV10", "program": "dft", "known_error": "On compounds whose moments are Gd's in our tests, it told rightly whether a magnet has a net moment or is an antiferromagnet in 74 of 88, and gave a net moment to 14 of the 68 antiferromagnets. Its competing phases and elements may have used any of our builds. Put on one zero, their energies agreed within 0.13 meV per atom in nine of ten, but about one magnetic run in fifty ended in another state."}, "notes": ["The moments are spins alone, and a site's is that within a sphere whose radius is about 0.4 of its atom's shortest bond.", "A label such as Gd1 counts that element's sites, in the structure's order.", "The values with spin–orbit coupling rest on a further run, with no atom moved and the spins started along c. All the others leave it out.", "The gap of a halide in r²SCAN+rVV10 is typically 25 to 35% too narrow, by our tests.", "With spin–orbit coupling a gap in r²SCAN+rVV10 is usually too narrow, so it needn't be nearer the real one than the gap without.", "The nearest spins form triangles, whose three spins can't all be opposed. So a non-collinear order, which this search leaves out, may be lower."], "caution": "Some of these results are doubtful; see the notes after them.", "structure": {"cell": {"a": 3.906, "c": 14.34}, "sites": [["Gd", "1a", 0, 0, 0], ["Gd", "1a", 0, 0, 0.4834], ["H", "1b", "1/3", "2/3", 0.4836], ["H", "1c", "2/3", "1/3", 0.9974], ["I", "1b", "1/3", "2/3", 0.8489], ["Br", "1b", "1/3", "2/3", 0.1322], ["Br", "1c", "2/3", "1/3", 0.3508], ["Br", "1c", "2/3", "1/3", 0.6164]], "relaxed_in": "r²SCAN+rVV10", "starting_structure": "a calculated one from the Open Quantum Materials Database"}, "values": {"magnetic_order": "antiferromagnetic", "kind_of_order_is_decided_in_this_method": true, "net_moment_μB_per_formula_unit": 0.0, "site_moments_μB": {"Gd1": [6.87, -6.87], "Gd2": [6.87, -6.87]}, "with_spin_orbit": {"sizes_of_spin_moments_μB": {"Gd": 6.84}}, "without_it_on_the_same_k_points": {"sizes_of_spin_moments_μB": {"Gd": 6.87}}, "list_of_orders": [{"order": "the ground state's order (spins opposed in 2/3 of the Gd1–Gd1 pairs at 3.91 Å, 2/3 of the Gd2–Gd2 pairs at 3.91 Å, none of the Gd1–Gd2 pairs at 6.93 Å and none at 7.41 Å)", "energy_meV_per_magnetic_atom": -2.9}, {"order": "spins opposed in 2/3 of the Gd1–Gd1 pairs at 3.91 Å, 2/3 of the Gd2–Gd2 pairs at 3.91 Å, all of the Gd1–Gd2 pairs at 6.93 Å and none at 7.41 Å", "energy_meV_per_magnetic_atom": -2.9}, {"order": "spins opposed in 2/3 of the Gd1–Gd1 pairs at 3.91 Å, 2/3 of the Gd2–Gd2 pairs at 3.91 Å, none of the Gd1–Gd2 pairs at 6.93 Å and all at 7.41 Å", "energy_meV_per_magnetic_atom": -2.9}, {"order": "parallel spins", "energy_meV_per_magnetic_atom": 0}]}, "ground_state": {"method": "r²SCAN+rVV10", "program": "dft", "energy_above_hull_meV_per_atom": 4}, "notes_on_the_results": {"notes": ["By their coarse meshes of k-points, the list's energies can be several meV off.", "Spins are opposed in 2/3 of the Gd1–Gd1 pairs at 3.91 Å and in 2/3 of the Gd2–Gd2 pairs at 3.91 Å. The spins form alternating (100) layers, 3.4 Å apart.", "This is the lowest state found from ten collinear starts. The list's distances and energies, per Gd, are from rougher runs with fewer k-points, on the structure relaxed from parallel spins. With the full k-points, and relaxed only where that promised a gain, this state lies 2.9 meV per Gd below parallel spins. Relaxing this order promised next to no gain, so its structure is the one to which the parallel start relaxed. The list leaves out further states, from −2.9 up."]}}